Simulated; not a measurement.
{"material": "amorphous SiO₂/largely crystalline HfO₂ with an oxide layer of 75% Lu and 25% Dy", "family": "dipole layers between amorphous silica and largely crystalline hafnia", "design": {"dopant": "Dy", "codopant": "Lu", "share": 75}, "added_cations_1e14_per_cm2": {"Dy": 1.81, "Lu": 5.44}, "method": "Learned potentials made this structure. NEP89 quenched the two films, and PET-MAD relaxed them, and then, with every mass set to 25 u, melted the middle of the stack at 5000 K, held it at 3200 K for 4.5 ps, cooled it to 1400 K in 9 ps and then to 100 K, and relaxed it. r²SCAN in our DFT code at 500 eV (PAW, Γ point, dipole correction) then relaxed it for up to 12 steps, towards 0.12 eV/Å. Atoms tagged 0 stayed where the potentials put them, and those tagged 2 moved as one body. The undoped stacks' and crystalline oxides' values were calculated beforehand in our DFT code, with the same PAW files. A threshold shift is the vacuum step of a blank, which is the same stack with a layer of HfO₂, less this stack's. The learned potential is poor for open 4f shells, so it melted Y in place of Dy, and only the DFT relaxation tells the two apart. There Dy is trivalent, with its 4f electrons held in the core, so their levels are left out of the gap.", "check_against_measurements": "This method missed its check: for six elements, differences between mean shifts were 0.32 V off, where 0.25 was allowed and predicting no change gives 0.44. That supports a large change's direction, and not its size. The other quantities are unchecked. Measured with Dy alone, in other stacks: about −0.25 V from a 1 nm cap, of which an unknown share reached the interface (Van Elshocht et al., Journal of Vacuum Science and Technology B 27, 209, 2009). No measured shift was compared for Lu.", "limits": "There is no silicon channel, gate metal or fixed charge, and the layer was put at the interface by hand. The potentials have no explicit long-range electrostatics. PET-MAD's energies favour large dipoles more than r²SCAN's do, so it probably exaggerates differences between layers. The slab's free faces can set its gap. The melt's height is fixed by an assumed volume for each oxide, which the added thickness mostly repeats.", "note": "This is one small glass. Its step scatters from glass to glass by 0.6 to 1.2 V, depending on the layer, so only the mean of many is a prediction. A state's shares are as our DFT code divides it among the atoms, and another division would give other shares.", "caution": "Some of these results are doubtful; see the notes after them.", "zero_of_the_shifts": "The blank only adds HfO₂ to HfO₂, which should shift nothing, yet its vacuum step lies 0.26 ± 0.05 V from that of the stack with no layer, for an unknown cause. So the zero of these shifts is unsure by about that much, and those from the blank were mostly more negative than the measured ones.", "threshold_shift_of_all_cells_V": {"mean": -0.384, "standard_error": 0.072, "cells": 127, "mean_from_the_stack_with_no_layer": -0.117}, "r2SCAN": {"vacuum_step_hafnia_less_silica_eV": -1.585, "slab_gap_eV": 4.16, "highest_filled_state_shares": {"Si": 0.0, "O": 0.89, "Hf": 0.04, "Lu": 0.07, "Dy": 0.0}, "lowest_empty_state_shares": {"Si": 0.0, "O": 0.4, "Hf": 0.6, "Lu": 0.0, "Dy": 0.0}, "threshold_shift_V": -0.016, "largest_force_left_eV_per_angstrom": 0.399, "dopants": {"Dy": {"effective_coordination_number": 5.07, "oxygen_bond_angstrom": 2.252, "share_of_its_oxygens_on_Si": 0.64, "share_of_its_oxygens_on_Hf": 0.36}, "Lu": {"effective_coordination_number": 5.47, "oxygen_bond_angstrom": 2.254, "share_of_its_oxygens_on_Si": 0.39, "share_of_its_oxygens_on_Hf": 0.68}}, "Si_O_Si_bridges": 41, "oxygens_on_one_Si": 14, "O_O_bonds": 0}, "structure_from_the_learned_potentials": {"cell_angstrom": [10.5, 10.5, 29.0], "elements": "Si Si Si Si O Si O O O O O O O O Si O Si O O O O Si Si O Si O Si Si O Si O Si O O Si O O Si Si O Si O O O Si O Si O O O O O O O O Si O O O Si O O O O O O Si O O O Si O O O O Hf Hf Hf O O Hf O Hf O Hf O O Hf O O Hf Hf O O Hf Hf O O Hf Hf O O O O Hf O O Hf O Hf O O Hf O O O O O O O Hf O O O O Hf Hf O O O O O Hf Hf O O O O O O O O Hf Hf Lu O O O Lu Lu O Dy O Lu O O O O Lu O O Lu Dy O", "tags": "10110101010010101001100110010000001010010001110011011111001011010101111012222222211112211112212111111122111221212121221211121121221112221212222211111111111111111111", "positions_angstrom": [[5.957, 8.707, 16.546], [0.029, 0.477, 6.285], [3.282, 0.679, 11.269], [0.406, 1.365, 12.35], [0.359, 4.674, 5.646], [6.609, 2.555, 12.621], [9.82, 3.483, 7.668], [5.958, 1.772, 13.909], [0.684, 6.24, 7.855], [7.131, 1.256, 11.704], [0.181, 1.954, 5.633], [3.672, 9.9, 7.937], [10.417, 7.272, 10.169], [10.15, 7.222, 5.657], [3.421, 2.674, 9.197], [7.643, 7.976, 5.734], [10.371, 5.965, 9.221], [6.54, 6.491, 7.533], [8.519, 3.264, 5.365], [2.387, 7.931, 9.462], [4.26, 5.914, 11.742], [5.299, 6.483, 8.544], [2.772, 0.63, 7.336], [3.888, 0.662, 12.721], [8.181, 0.004, 11.398], [7.267, 3.893, 7.587], [9.726, 9.904, 8.806], [4.676, 6.714, 13.086], [4.418, 3.445, 8.036], [9.18, 8.419, 6.161], [9.658, 9.838, 5.485], [4.358, 3.107, 6.466], [4.987, 6.878, 5.454], [2.139, 1.494, 8.564], [9.741, 4.071, 11.142], [1.559, 10.446, 6.493], [4.275, 8.254, 13.18], [0.732, 6.16, 6.225], [6.57, 6.749, 5.944], [5.036, 7.968, 9.189], [3.713, 6.039, 6.117], [9.44, 8.628, 7.78], [3.912, 6.239, 7.721], [4.109, 1.615, 10.195], [3.694, 8.884, 9.244], [5.633, 3.562, 11.736], [8.556, 4.02, 8.542], [9.779, 0.637, 7.729], [3.639, 9.734, 10.611], [4.054, 5.846, 14.291], [2.232, 6.563, 5.724], [9.649, 0.372, 12.009], [5.598, 5.358, 9.681], [1.283, 8.563, 11.964], [8.647, 3.37, 10.061], [1.116, 8.364, 10.397], [7.074, 5.351, 5.294], [8.817, 5.601, 8.865], [7.774, 3.45, 13.318], [9.993, 3.36, 6.056], [0.389, 4.692, 10.121], [1.704, 1.13, 11.393], [3.708, 4.437, 5.769], [0.566, 9.713, 9.644], [3.584, 1.677, 6.377], [10.384, 2.91, 12.135], [7.146, 3.866, 5.962], [3.361, 3.965, 10.22], [4.336, 4.671, 16.366], [8.47, 10.189, 9.818], [4.724, 4.64, 10.873], [5.812, 2.971, 5.732], [0.765, 5.511, 19.986], [0.773, 6.655, 23.653], [7.776, 6.655, 23.646], [4.276, 0.036, 22.176], [6.025, 2.701, 23.276], [7.776, 0.038, 22.177], [6.025, 4.171, 21.883], [9.528, 6.7, 21.69], [9.525, 2.7, 23.283], [9.576, 0.223, 18.043], [6.222, 6.92, 19.52], [9.354, 2.874, 17.962], [0.893, 9.436, 18.126], [6.027, 6.699, 21.69], [9.526, 4.172, 21.892], [7.776, 4.125, 18.373], [0.789, 0.154, 20.032], [8.668, 1.706, 15.336], [9.574, 7.455, 15.83], [7.776, 5.286, 22.173], [7.772, 3.848, 23.703], [0.964, 7.105, 15.307], [0.776, 5.288, 22.179], [8.912, 3.759, 14.96], [5.777, 3.089, 18.452], [7.799, 0.168, 20.074], [4.301, 4.467, 18.241], [2.365, 1.473, 19.511], [1.745, 0.762, 17.705], [6.318, 6.56, 13.393], [2.522, 1.452, 21.693], [2.524, 9.424, 21.892], [9.544, 1.621, 19.577], [2.545, 8.209, 17.992], [0.429, 9.541, 16.065], [0.774, 0.038, 22.179], [6.027, 1.448, 21.693], [8.006, 9.468, 18.322], [2.522, 6.703, 21.695], [9.677, 8.111, 17.859], [4.276, 5.287, 22.174], [0.711, 8.048, 19.791], [4.277, 6.653, 23.649], [5.895, 8.606, 18.243], [9.524, 9.423, 21.887], [4.276, 3.846, 23.701], [4.277, 0.666, 19.942], [6.026, 9.421, 21.886], [6.161, 1.432, 19.557], [7.794, 2.739, 19.892], [9.399, 8.302, 14.036], [0.775, 1.406, 23.654], [6.276, 5.689, 17.96], [9.596, 6.791, 19.541], [2.525, 2.7, 23.279], [0.709, 2.722, 19.75], [7.774, 9.097, 23.704], [0.772, 9.098, 23.704], [2.391, 5.595, 17.922], [4.3, 5.953, 19.844], [2.31, 6.859, 19.514], [2.524, 7.951, 23.28], [4.276, 9.095, 23.703], [0.776, 3.848, 23.706], [7.305, 3.8, 16.25], [7.776, 1.406, 23.652], [2.925, 3.122, 18.566], [4.275, 1.404, 23.648], [2.526, 4.173, 21.89], [9.525, 1.452, 21.696], [6.026, 7.949, 23.276], [9.524, 7.95, 23.276], [8.269, 7.037, 12.735], [5.656, 10.015, 15.621], [9.17, 5.308, 12.0], [7.607, 8.497, 16.436], [0.846, 9.096, 13.902], [6.042, 5.596, 15.452], [9.414, 5.478, 17.977], [2.968, 6.632, 16.019], [6.788, 0.599, 17.814], [0.705, 4.09, 18.063], [7.486, 9.209, 12.12], [8.536, 5.882, 15.025], [5.091, 7.449, 16.077], [7.756, 5.508, 20.03], [0.131, 1.245, 16.011], [0.751, 0.869, 13.885], [7.92, 8.019, 19.752], [6.673, 1.604, 15.908], [5.523, 10.004, 13.289], [0.236, 3.494, 15.809]]}, "structure_after_r2SCAN": {"cell_angstrom": [10.5, 10.5, 29.0], "elements": "Si Si Si Si O Si O O O O O O O O Si O Si O O O O Si Si O Si O Si Si O Si O Si O O Si O O Si Si O Si O O O Si O Si O O O O O O O O Si O O O Si O O O O O O Si O O O Si O O O O Hf Hf Hf O O Hf O Hf O Hf O O Hf O O Hf Hf O O Hf Hf O O Hf Hf O O O O Hf O O Hf O Hf O O Hf O O O O O O O Hf O O O O Hf Hf O O O O O Hf Hf O O O O O O O O Hf Hf Lu O O O Lu Lu O Dy O Lu O O O O Lu O O Lu Dy O", "tags": "10110101010010101001100110010000001010010001110011011111001011010101111012222222211112211112212111111122111221212121221211121121221112221212222211111111111111111111", "positions_angstrom": [[6.496, 8.627, 16.207], [0.029, 0.477, 6.285], [3.291, 0.618, 11.241], [0.507, 1.333, 12.244], [0.359, 4.674, 5.646], [6.498, 2.641, 12.511], [9.82, 3.483, 7.668], [5.954, 1.644, 13.698], [0.684, 6.24, 7.855], [7.248, 1.535, 11.504], [0.181, 1.954, 5.633], [3.672, 9.9, 7.937], [10.421, 7.267, 10.189], [10.15, 7.222, 5.657], [3.42, 2.649, 9.201], [7.643, 7.976, 5.734], [10.371, 5.97, 9.203], [6.54, 6.491, 7.533], [8.519, 3.264, 5.365], [2.419, 7.922, 9.329], [4.162, 6.094, 11.512], [5.299, 6.483, 8.544], [2.772, 0.63, 7.336], [3.668, 0.35, 12.775], [8.205, 0.194, 11.33], [7.267, 3.893, 7.587], [9.726, 9.904, 8.806], [4.799, 6.758, 12.855], [4.418, 3.445, 8.036], [9.18, 8.419, 6.161], [9.658, 9.838, 5.485], [4.358, 3.107, 6.466], [4.987, 6.878, 5.454], [2.139, 1.494, 8.564], [9.845, 4.045, 11.117], [1.559, 10.446, 6.493], [4.077, 8.13, 13.405], [0.732, 6.16, 6.225], [6.57, 6.749, 5.944], [5.088, 7.969, 9.174], [3.713, 6.039, 6.117], [9.44, 8.628, 7.78], [3.912, 6.239, 7.721], [4.134, 1.628, 10.244], [3.739, 8.867, 9.198], [5.456, 3.606, 11.672], [8.556, 4.02, 8.542], [9.779, 0.637, 7.729], [3.761, 9.71, 10.563], [4.537, 5.629, 13.949], [2.232, 6.563, 5.724], [9.703, 0.501, 11.84], [5.59, 5.314, 9.627], [1.518, 8.59, 11.776], [8.714, 3.398, 10.075], [1.172, 8.354, 10.276], [7.074, 5.351, 5.294], [8.817, 5.601, 8.865], [7.408, 3.703, 13.363], [9.993, 3.36, 6.056], [0.436, 4.716, 10.099], [1.748, 1.172, 11.207], [3.708, 4.437, 5.769], [0.597, 9.704, 9.575], [3.584, 1.677, 6.377], [10.453, 2.922, 12.193], [7.146, 3.866, 5.962], [3.265, 3.978, 10.16], [5.035, 4.468, 15.946], [8.462, 10.2, 9.787], [4.611, 4.7, 10.792], [5.812, 2.971, 5.732], [1.422, 5.512, 19.548], [1.417, 6.664, 23.228], [8.421, 6.664, 23.221], [4.92, 0.045, 21.75], [6.67, 2.71, 22.851], [8.42, 0.047, 21.752], [6.67, 4.18, 21.458], [10.172, 6.709, 21.265], [10.169, 2.709, 22.857], [10.167, 0.221, 17.635], [6.855, 6.893, 19.143], [10.058, 2.814, 17.492], [1.512, 9.444, 17.698], [6.671, 6.708, 21.265], [10.171, 4.181, 21.466], [8.455, 4.144, 17.911], [1.407, 0.158, 19.616], [9.019, 1.825, 14.752], [10.143, 7.557, 15.41], [8.42, 5.295, 21.748], [8.416, 3.857, 23.278], [1.53, 7.106, 14.961], [1.42, 5.297, 21.753], [9.413, 3.875, 14.298], [6.418, 3.012, 17.936], [8.418, 0.173, 19.647], [4.986, 4.455, 17.814], [3.011, 1.463, 19.082], [2.359, 0.775, 17.304], [6.452, 6.93, 12.878], [3.167, 1.461, 21.268], [3.169, 9.433, 21.467], [10.186, 1.615, 19.163], [3.155, 8.198, 17.534], [0.966, 9.555, 15.711], [1.418, 0.047, 21.753], [6.672, 1.457, 21.268], [8.596, 9.46, 17.907], [3.166, 6.712, 21.27], [10.25, 8.129, 17.466], [4.92, 5.296, 21.749], [1.353, 8.046, 19.358], [4.922, 6.662, 23.223], [6.471, 8.552, 17.891], [10.169, 9.432, 21.462], [4.921, 3.855, 23.276], [4.922, 0.646, 19.528], [6.671, 9.43, 21.461], [6.8, 1.423, 19.103], [8.441, 2.742, 19.416], [9.978, 8.398, 13.667], [1.419, 1.415, 23.228], [6.879, 5.62, 17.644], [10.221, 6.811, 19.124], [3.17, 2.709, 22.853], [1.345, 2.723, 19.352], [8.418, 9.106, 23.278], [1.417, 9.107, 23.279], [3.07, 5.577, 17.483], [4.922, 5.946, 19.458], [2.957, 6.857, 19.076], [3.169, 7.96, 22.855], [4.92, 9.104, 23.277], [1.42, 3.857, 23.281], [7.996, 3.914, 15.888], [8.42, 1.414, 23.227], [3.591, 3.135, 18.231], [4.919, 1.413, 23.222], [3.17, 4.182, 21.464], [10.169, 1.46, 21.271], [6.67, 7.958, 22.851], [10.169, 7.958, 22.851], [8.612, 7.234, 12.57], [5.992, 9.938, 15.395], [9.368, 5.162, 12.182], [8.148, 8.574, 16.033], [1.775, 9.124, 13.693], [6.574, 5.428, 14.841], [10.078, 5.463, 17.583], [3.55, 6.641, 15.608], [7.416, 0.609, 17.351], [1.374, 4.098, 17.711], [7.521, 9.471, 12.15], [8.912, 6.076, 14.567], [5.741, 7.309, 15.7], [8.431, 5.513, 19.624], [0.386, 1.318, 15.693], [1.028, 0.812, 13.675], [8.543, 8.023, 19.352], [7.079, 1.828, 15.581], [5.569, 9.91, 13.271], [0.582, 3.577, 15.249]]}, "notes_on_the_results": {"known_limit": "Where our DFT code holds a lanthanide's 4f shell in the core, it uses pslibrary's PAW files with an added f projector. That projector was set by agreement with VASP, so a repeat in VASP isn't wholly independent. "}, "run_times": ["melt and quench of 2 cells with the learned potential PET-MAD, 64 runs (164 atoms): 2,667 to 5,602 s each on 4 vCPUs (AMD EPYC, Intel Xeon).", "r²SCAN relaxation in our DFT code, 127 runs (164 atoms): 112 to 2,844 s each on 16 vCPUs (AMD EPYC, Intel Xeon).", "HSE06 single point in our DFT code, 4 runs (164 atoms): 563 to 2,771 s each on 16 vCPUs (AMD EPYC, Intel Xeon)."]}